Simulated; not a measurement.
{"formula": "Fe3O4", "space_group": "Fd-3m", "property": "the optical frequencies, with the atoms that move in each", "method": {"name": "lattice dynamics at Γ, starting from the crystal as relaxed in HSE06+D3", "program": "Our DFT code for the ground state", "in_general": "The harmonic frequencies at the zone centre of the primitive cell are calculated in the ground state's own method and magnetic order, for a metal or an insulator. They leave out the longitudinal shift, anharmonicity and the rest of the zone, so they can't show that a crystal is stable. Against 15 or more crystals' measurements, r²SCAN's and HSE06's highest frequency was typically 2 or 3% off, more if soft. Our DFT code gives the force constants, or VASP the forces on displaced atoms, from which our own scripts take them. The scripts impose the crystal's symmetry and the acoustic sum rule, and find the modes."}, "caution": "Some of these results are doubtful; see the notes after them.", "structure": {"origin_choice": 2, "cell": {"a": 8.367}, "sites": [["Fe", "8a", 0.125, 0.125, 0.125], ["Fe", "16d", 0.5, 0.5, 0.5], ["O", "32e", 0.2545, 0.2545, 0.2545]], "relaxed_in": "HSE06+D3", "starting_structure": "a measured one from the Crystallography Open Database"}, "values": {"lowest_optical_vibration_at_Γ_in_cm⁻¹": null, "highest_vibration_at_Γ_without_the_longitudinal_shift_in_cm⁻¹": null}, "notes_on_the_results": {"notes": ["Optical vibrations: no result. Its electrons found their state only from a start with a U, so the response's own runs could settle in another."], "on_the_method": {"caveats": ["D3's coefficients change steeply with this crystal's size, which may have given it a false cell, energy, modulus or magnetic order."]}}}